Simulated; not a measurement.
{"reaction": "[Pb(H₂O)₆]²⁺ + HO₂⁻ ⇌ [Pb(HO₂)(H₂O)₅]⁺ + H₂O", "what": "Binding of HO₂⁻, to give Pb(II) with 1 × peroxide, at a net charge of +1", "ligand": {"name": "peroxide", "as_a_neutral_molecule": "H₂O₂", "SMILES_without_its_movable_protons,_and_with_its_donors_numbered": "[O-:1][O-:2]"}, "about": "An equilibrium in water at 25 °C and infinite dilution, of the sort that decides what wet etches, cleans and polishes dissolve and keep in solution. A complex here has one central atom, and is given in its lowest form found, with whatever number of bound waters that has. Ions and ligands are crossed to fill series, so many of these species would really precipitate, polymerise or react further, or form too slowly to be seen, and none of that is considered.", "series": ["Binding of HO₂⁻, to give M(II) with 1 × peroxide, at a net charge of +1", "Binding of L, with a charge of −1, to give Pb(II) with 1 × L, at a net charge of +1", "Binding of HO₂⁻, to give Pb(II) with n × peroxide, at a net charge of +2 − n"], "method": {"solvent": "There are two models of the water, both inside a continuum. The fuller one gives each solute 12 explicit outer waters, beyond any that are bound to its centre. The other has no outer waters. The continuum has no hydrogen bonds, and hydrates small or highly charged ions too weakly, so without outer waters a reaction that neutralises charge is often too favourable by many powers of ten.", "structures": "The learned potential OrbMol-v2, with a cheap continuum and corrections from DFT, searched the number of bound waters, the donors, the protons' places, the shape and the conformation. The lowest forms were then relaxed in B3LYP-D4 by PySCF, in C-PCM water with SMD's radii, with def2-SVP on H to F, def2-TZVP on heavier atoms (less the main groups' f functions), and diffuse functions on N, chalcogens and halogens. They were ranked by their free energy in ωB97M-V, the main method, less 8 kJ/mol for each bound water, which is our estimate of its gain from outer waters. The lowest was given outer waters, as were any close second and any likely form with one or two more bound waters, which may last only among outer ones. The lowest of those was then taken, by that method and the potential's vibrations, or by DFT's own where those were in doubt. It's used in every method. The model with no outer waters uses the form from which that cluster was begun, which needn't be its own lowest. Except under its clusters, a species is described below as it is with no outer waters.", "outer_waters": "The learned potential searched about 250 arrangements of the outer waters on that form, and B3LYP-D4 relaxed the whole of the likeliest cluster in which the solute keeps its protons and ligands. Its vibrations are from one-sided differences of DFT's forces, less the potential's estimate of their anharmonic error. A solute X has the chemical potential of X(H₂O)₁₂, less that of (H₂O)₁₂ at a twelfth of the liquid's concentration. One minimum so stands for the liquid's many arrangements. Bound waters may come off as it relaxes, which leaves more than 12 outer ones, and those further ones are subtracted at water's own chemical potential. The solute's conformation isn't searched again among the waters, so it may keep an inner hydrogen bond that they would really open. A free ligand, or an ion with only water's ligands, usually has the mean of two or three independent searches. Any CCSD(T) value with outer waters is ωB97M-V's, plus what CCSD(T) changes in the reaction without them, in which each proton is for this counted as H₃O⁺ less H₂O. There is none if a species has another form among the waters.", "free_energies": "All methods share the terms for nuclear motion: a rigid rotor with B3LYP-D4's unscaled harmonic vibrations, from differences of its forces, with Grimme's free-rotor entropy for modes under about 100 cm⁻¹. Small imaginary wavenumbers, which waters' nearly free turns often give, count as real. The terms include the spin's multiplicity and the symmetry number, which for a complex and its clusters is that of its donors on the nearest ideal polyhedron, halved if it's chiral and its ligand isn't. A linear complex has the whole molecule's, if that is larger. Other forms, conformers and orbital degeneracy aren't counted. Solutes are at 1 mol/L, and water is the pure liquid.", "energies": "Final energies are single points by PySCF, in the def2-TZVPD basis with density fitting, in SMD's continuum of water at 25 °C, with SMD18's radii for Br and I and at least 2 Å for each metal. Elements past Kr have def2's scalar-relativistic core potentials, and there is no other relativity, no spin–orbit coupling and no counterpoise correction. The second continuum is C-PCM, with 1.2 times the van der Waals radii (1.32 Å for H, and at least 2.4 Å for metals) and no surface tensions. The values in a vacuum are on the same structures. There most ions with two or more negative charges don't bind their last electrons, which only the basis holds in. CCSD(T) is a composite estimate of its basis limit in a vacuum, with ωB97M-V's solvation energy added: Hartree–Fock in quadruple zeta, MP2's correlation extrapolated from triple and quadruple zeta (both by PySCF), and Psi4's DLPNO-CCSD(T) less its local MP2 in triple zeta, with its normal cut-offs, but for a tight one on pairs and looser ones on triples. The bases are jun-cc-pV(n+d)Z for H, B to F and Al to Cl, cc-pwCVnZ for the d block, and aug-cc-pwCVnZ less its highest diffuse shell for the heavier p block, with core potentials from Cu on. The d block's outer cores and the heavier p block's d shells are correlated, and other cores are frozen. On 14 small reactions of ours, the local approximation was 0.014 eV (0.6% of their mean size) from canonical CCSD(T) on average, and at most 0.04 eV (3%), and bound every complex a little too weakly.", "water": "With outer waters, a water molecule's chemical potential is the step from (H₂O)₁₂ to (H₂O)₁₃, by the means of about 16 searches of each. Without them, it's that of one molecule in the continuum, at 55.34 mol/L.", "properties": "Charges, spins and Wiberg's bond orders are of ωB97M-V's orbitals in SMD, in intrinsic atomic orbitals that are built on the free atoms' Hartree–Fock orbitals. The frontier levels are that calculation's too, where the lowest empty one is often a diffuse state, and the dipole is about the centre of mass.", "tests": "Of 464 species that were searched again with twice the starts, 13 came out over 14 kJ/mol lower with outer waters, which is 2.5 powers of ten in a constant, and 13 as much higher. The largest fall was 25 kJ/mol. Of 925 searches of outer waters on ions that had several, 1 ended over 25 kJ/mol above their middle one, or the lower of two. Such a stray is left out, but wouldn't be noticed in a complex with a ligand, which nearly always has only one. In 189 reactions with no outer waters, ωB97M-V/def2-QZVPPD was 2.9 kJ/mol from the main method on average (4.2% of their free energies' mean size). In 189 reactions with no outer waters, ωB97M-V by Psi4 was 0.9 kJ/mol from the main method on average (1.3% of their free energies' mean size).", "runs": "The runs below include those on rival forms, whose warnings needn't apply to the forms that are used."}, "results": [{"model": "with 12 outer waters", "equation": "[Pb(H₂O)₆]²⁺ + HO₂⁻ ⇌ [Pb(HO₂)(H₂O)₅]⁺ + H₂O", "known_error": "Against 553 binding constants that were measured, or follow from measured constants, ωB97M-V's values with 12 outer waters were 2.5 powers of ten off on average (50% of their mean size), with a mean error of +1.8. The other methods' average misses were: PBE0-D3(BJ) 3.3, r²SCAN-D4 2.9, CCSD(T) 2.5 (on 131). Between like-charged cases that differ only in the ion or the ligand, the 2741 changes were off by 67% of their measured mean size, and 92% of the 1754 of a power of ten or more had the right sign. Within one oxidation state, the 2708 changes were off by 67% of their measured mean size, and 92% of the 1736 of a power of ten or more had the right sign. The check of ωB97M-V, whose marks were 2 powers of ten, 50% and 85%, was missed. For the 172 with a ligand that we class, like this one, as binding by two donors, the mean error was +2.3, with a standard deviation of 1.8. For the 137 with this case's charges, the mean error was +1.3, with a standard deviation of 2.0. For the 24 with this ion, the mean error was +0.6, with a standard deviation of 2.6. Too few have this ligand to give an error for those.", "scatter": "Independent searches of one solute's outer waters scatter by about 6 kJ/mol, which here is a standard deviation of about 1.4 in the value.", "log₁₀ K of binding": {"ωB97M-V": 4.5, "PBE0-D3(BJ)": 3.2, "r²SCAN-D4": 4.2}, "agreement": "The 3 methods agree in sign, and span 1.3, or 29% of ωB97M-V's value. They share the structures and the model of the water, whose errors aren't in that spread."}, {"model": "with no outer waters", "equation": "[Pb(H₂O)₆]²⁺ + HO₂⁻ ⇌ [Pb(HO₂)(H₂O)₄]⁺ + 2 H₂O", "known_error": "Against 553 binding constants that were measured, or follow from measured constants, ωB97M-V's values with no outer waters were 9.3 powers of ten off on average (185% of their mean size), with a mean error of +9.3. The other methods' average misses were: PBE0-D3(BJ) 10.0, r²SCAN-D4 10.1, LC-ωPBE-D3(BJ) 10.4, CCSD(T) 9.1 (on 188). Between like-charged cases that differ only in the ion or the ligand, the 2741 changes were off by 121% of their measured mean size, and 93% of the 1754 of a power of ten or more had the right sign. Within one oxidation state, the 2708 changes were off by 120% of their measured mean size, and 93% of the 1736 of a power of ten or more had the right sign. The check of ωB97M-V, whose marks were 2 powers of ten, 50% and 85%, was missed. For the 172 with a ligand that we class, like this one, as binding by two donors, the mean error was +9.8, with a standard deviation of 4.6. For the 137 with this case's charges, the mean error was +7.7, with a standard deviation of 4.2. For the 24 with this ion, the mean error was +7.2, with a standard deviation of 5.2. Too few have this ligand to give an error for those.", "log₁₀ K of binding": {"ωB97M-V": 11.7, "PBE0-D3(BJ)": 12.5, "r²SCAN-D4": 13.3, "LC-ωPBE-D3(BJ)": 11.9, "CCSD(T)": 13.8}, "agreement": "The 5 methods agree in sign, and span 2.1, or 18% of ωB97M-V's value. They share the structures and the model of the water, whose errors aren't in that spread.", "in_another_continuum": {"ωB97M-V in C-PCM": 19.9}}], "free_energy's_parts_kJ_per_mol": {"ωB97M-V energy in a vacuum": -957.2, "ωB97M-V SMD solvation": 889.9, "B3LYP-D4 nuclear motion, with spin and symmetry": 0.3, "total with no outer waters": -67.0, "ωB97M-V change to the model with outer waters": 41.0, "total with 12 outer waters": -26.0}, "species": [{"species": "[Pb(H₂O)₆]²⁺", "spin": "singlet", "coordination_number": 6, "shape": "distorted pentagonal pyramidal", "bonds_to_the_centre": [{"donor": "H₂O", "B3LYP-D4_lengths_Å": [2.496, 2.624, 2.641, 2.651, 2.682, 2.748], "ωB97M-V_bond_orders": [0.26, 0.2, 0.2, 0.19, 0.18, 0.15]}], "ωB97M-V_charges_e": {"Pb": 1.35, "H₂O, on average": 0.11}, "most_positive_proton": {"on": "O", "ωB97M-V_charge_e": 0.43, "B3LYP-D4_bond_length_Å": 0.972}, "ωB97M-V_levels_eV": {"highest filled": -10.929, "lowest empty": 0.47}, "ωB97M-V_dipole_D": 7.43, "ωB97M-V_SMD_solvation_energy_kJ_per_mol": -942.1, "CCSD_T1_diagnostic": 0.0107, "B3LYP-D4_zero_point_energy_kJ_per_mol": 370.8, "symmetry_number": 5, "searched": {"relaxations by the learned potential": 264, "constitutions ranked by DFT": 13, "forms that DFT began to relax": 8}, "other_forms": [{"form": "[Pb(H₂O)₅]²⁺", "spin": "singlet", "shape": "square pyramidal", "donors": {"H₂O": 5}, "free_energy_above_it_with_no_outer_waters_kJ_per_mol": {"ωB97M-V": -4.6, "PBE0-D3(BJ)": -6.3, "r²SCAN-D4": -2.1, "LC-ωPBE-D3(BJ)": -7.9}}, {"form": "[Pb(H₂O)₄]²⁺", "spin": "singlet", "shape": "seesaw", "donors": {"H₂O": 4}, "free_energy_above_it_with_no_outer_waters_kJ_per_mol": {"ωB97M-V": -4.3, "PBE0-D3(BJ)": -5.6, "r²SCAN-D4": 0.9, "LC-ωPBE-D3(BJ)": -10.1}}, {"form": "[Pb(H₂O)₃]²⁺", "spin": "singlet", "shape": "trigonal pyramidal", "donors": {"H₂O": 3}, "free_energy_above_it_with_no_outer_waters_kJ_per_mol": {"ωB97M-V": -1.7, "PBE0-D3(BJ)": -2.8, "r²SCAN-D4": 7.3, "LC-ωPBE-D3(BJ)": -9.8}}], "forms_compared_with_outer_waters": {"about": "Each is from its own search, and as DFT left it. Their free energies are by ωB97M-V and the learned potential's vibrations, and are unsure by about 10 kJ/mol. ", "forms": [{"form": "[Pb(H₂O)₆]²⁺", "spin": "singlet", "shape": "pentagonal pyramidal", "donors": {"H₂O": 6}, "free_energy_kJ_per_mol": 0}, {"form": "[Pb(H₂O)₅]²⁺", "spin": "singlet", "shape": "square pyramidal", "donors": {"H₂O": 5}, "free_energy_kJ_per_mol": 2}, {"form": "[Pb(H₂O)₇]²⁺", "spin": "singlet", "shape": "pentagonal bipyramidal", "donors": {"H₂O": 7}, "free_energy_kJ_per_mol": 9}]}, "its_clusters_with_outer_waters": [{"hydrogen_bonds_given_to_the_outer_waters": 11, "hydrogen_bonds_taken_from_them": 6, "ωB97M-V_charge_on_them_e": 0.38, "B3LYP-D4_bonds_to_the_centre_Å": {"H₂O": [2.484, 2.65, 2.679, 2.708, 2.711, 2.745]}, "ωB97M-V_chemical_potential_less_that_with_no_outer_waters_kJ_per_mol": 3.3}, {"its_form_in_this_cluster": {"form": "[Pb(H₂O)₅]²⁺", "spin": "singlet", "shape": "square pyramidal", "donors": {"H₂O": 5}}, "hydrogen_bonds_given_to_the_outer_waters": 10, "hydrogen_bonds_taken_from_them": 4, "ωB97M-V_charge_on_them_e": 0.47, "B3LYP-D4_bonds_to_the_centre_Å": {"H₂O": [2.477, 2.546, 2.612, 2.627, 2.678]}, "ωB97M-V_chemical_potential_less_that_with_no_outer_waters_kJ_per_mol": 5.2}]}, {"species": "HO₂⁻", "spin": "singlet", "the_ligands'_movable_protons_are_on": {"O": 1}, "most_positive_proton": {"on": "O", "ωB97M-V_charge_e": 0.394, "B3LYP-D4_bond_length_Å": 0.971}, "ωB97M-V_most_negative_donor's_charge_e": -0.85, "ωB97M-V_levels_eV": {"highest filled": -8.121, "lowest empty": 1.699}, "ωB97M-V_dipole_D": 3.72, "ωB97M-V_SMD_solvation_energy_kJ_per_mol": -365.7, "CCSD_T1_diagnostic": 0.021, "B3LYP-D4_zero_point_energy_kJ_per_mol": 34.9, "symmetry_number": 1, "searched": {"relaxations by the learned potential": 88, "constitutions ranked by DFT": 1, "forms that DFT began to relax": 3}, "its_clusters_with_outer_waters": [{"hydrogen_bonds_given_to_the_outer_waters": 1, "hydrogen_bonds_taken_from_them": 5, "ωB97M-V_charge_on_them_e": -0.4, "ωB97M-V_chemical_potential_less_that_with_no_outer_waters_kJ_per_mol": -34.4}, {"hydrogen_bonds_given_to_the_outer_waters": 1, "hydrogen_bonds_taken_from_them": 5, "ωB97M-V_charge_on_them_e": -0.4, "ωB97M-V_chemical_potential_less_that_with_no_outer_waters_kJ_per_mol": -32.3}, {"hydrogen_bonds_given_to_the_outer_waters": 1, "hydrogen_bonds_taken_from_them": 4, "ωB97M-V_charge_on_them_e": -0.36, "ωB97M-V_chemical_potential_less_that_with_no_outer_waters_kJ_per_mol": -36.6}]}, {"species": "[Pb(HO₂)(H₂O)₄]⁺", "spin": "singlet", "coordination_number": 5, "shape": "irregular, and nearest to square pyramidal", "opposite_each_other": ["H₂O and H₂O"], "bonds_to_the_centre": [{"donor": "O of HO₂", "B3LYP-D4_lengths_Å": [2.306], "ωB97M-V_bond_orders": [0.48]}, {"donor": "H₂O", "B3LYP-D4_lengths_Å": [2.596, 2.622, 2.631, 2.755], "ωB97M-V_bond_orders": [0.21, 0.21, 0.2, 0.15]}], "ωB97M-V_charges_e": {"Pb": 1.29, "HO₂": -0.68, "H₂O, on average": 0.1}, "the_ligands'_movable_protons_are_on": {"O": 1}, "most_positive_proton": {"on": "O", "ωB97M-V_charge_e": 0.426, "B3LYP-D4_bond_length_Å": 0.971}, "ωB97M-V_levels_eV": {"highest filled": -9.224, "lowest empty": 0.612}, "ωB97M-V_dipole_D": 6.77, "ωB97M-V_SMD_solvation_energy_kJ_per_mol": -356.3, "CCSD_T1_diagnostic": 0.0144, "B3LYP-D4_zero_point_energy_kJ_per_mol": 292.3, "symmetry_number": 4, "searched": {"relaxations by the learned potential": 396, "constitutions ranked by DFT": 57, "forms that DFT began to relax": 9}, "other_forms": [{"form": "[Pb(HO₂)(H₂O)₃]⁺", "spin": "singlet", "shape": "seesaw", "donors": {"O of HO₂": 1, "H₂O": 3}, "the_ligands'_movable_protons_are_on": {"O": 1}, "free_energy_above_it_with_no_outer_waters_kJ_per_mol": {"ωB97M-V": -9.0, "PBE0-D3(BJ)": -10.5, "r²SCAN-D4": -6.6, "LC-ωPBE-D3(BJ)": -12.8}}, {"form": "[Pb(HO₂)(H₂O)₂]⁺", "spin": "singlet", "shape": "trigonal pyramidal", "donors": {"O of HO₂": 1, "H₂O": 2}, "the_ligands'_movable_protons_are_on": {"O": 1}, "free_energy_above_it_with_no_outer_waters_kJ_per_mol": {"ωB97M-V": -11.5, "PBE0-D3(BJ)": -13.3, "r²SCAN-D4": -6.0, "LC-ωPBE-D3(BJ)": -17.9}}], "B3LYP-D4_harmonic_wavenumbers_cm⁻¹": "25 48 58 67 68 71 83 102 134 153 163 179 190 202 215 247 289 324 344 350 370 378 421 426 436 611 784 914 1374 1569 1569 1570 1584 3438 3571 3746 3747 3759 3804 3825 3826 3840", "B3LYP-D4_atoms_Å": "Pb 0.000 0.000 0.000; O -1.352 -0.933 -2.673; O -1.767 -0.227 -1.464; O 0.837 0.813 -2.496; O -1.632 -1.332 1.517; O -1.705 1.915 0.588; O 0.314 -2.370 -1.075; H -2.032 1.840 1.499; H 1.205 -2.497 -1.438; H -2.343 -1.692 0.961; H 0.770 1.774 -2.618; H -0.660 -0.336 -3.030; H -0.253 -2.145 -1.850; H 1.751 0.592 -2.735; H -2.495 1.806 0.032; H -1.203 -2.112 1.907", "forms_compared_with_outer_waters": {"about": "Each is from its own search, and as DFT left it. Their free energies are by ωB97M-V and the learned potential's vibrations, and are unsure by about 10 kJ/mol. ", "forms": [{"form": "[Pb(HO₂)(H₂O)₅]⁺", "spin": "singlet", "shape": "pentagonal pyramidal", "donors": {"O of HO₂": 1, "H₂O": 5}, "the_ligands'_movable_protons_are_on": {"O": 1}, "free_energy_kJ_per_mol": 0}, {"form": "[Pb(HO₂)(H₂O)₃]⁺", "spin": "singlet", "shape": "seesaw", "donors": {"O of HO₂": 1, "H₂O": 3}, "the_ligands'_movable_protons_are_on": {"O": 1}, "free_energy_kJ_per_mol": 0}, {"form": "[Pb(HO₂)(H₂O)₄]⁺", "spin": "singlet", "shape": "square pyramidal", "donors": {"O of HO₂": 1, "H₂O": 4}, "the_ligands'_movable_protons_are_on": {"O": 1}, "free_energy_kJ_per_mol": 1}]}, "its_clusters_with_outer_waters": [{"its_form_in_this_cluster": {"form": "[Pb(HO₂)(H₂O)₅]⁺", "spin": "singlet", "shape": "pentagonal pyramidal", "donors": {"O of HO₂": 1, "H₂O": 5}, "the_ligands'_movable_protons_are_on": {"O": 1}}, "hydrogen_bonds_given_to_the_outer_waters": 10, "hydrogen_bonds_taken_from_them": 6, "ωB97M-V_charge_on_them_e": 0.17, "B3LYP-D4_bonds_to_the_centre_Å": {"O of HO₂": [2.351], "H₂O": [2.657, 2.686, 2.708, 2.75, 2.75]}, "ωB97M-V_chemical_potential_less_that_with_no_outer_waters_kJ_per_mol": -7.2}], "the_first_cluster's_B3LYP-D4_atoms_Å": "Pb 0.000 0.000 0.000; O -2.162 -1.401 -1.917; O -1.802 -0.056 -1.509; O 1.211 -0.320 -2.448; O -1.693 -1.459 1.437; O -1.526 1.637 1.525; O 0.137 -2.645 -0.740; H -1.235 2.570 1.686; H 0.883 -2.782 -1.371; H -1.309 -2.346 1.614; H 1.539 0.481 -2.901; H -1.728 -1.467 -2.809; H -0.675 -2.540 -1.277; H 1.892 -1.022 -2.494; H -2.351 1.683 0.988; H -1.823 -1.039 2.317; O 0.294 2.489 -0.967; H -0.584 2.926 -1.089; H 0.673 2.437 -1.874; O 1.012 -3.585 -4.780; H 0.334 -2.875 -4.646; H 0.523 -4.419 -4.711; O -0.630 -1.496 -4.147; H -0.946 -0.876 -4.847; H 0.043 -0.997 -3.623; O -2.205 3.561 -1.485; H -2.842 2.960 -1.029; H -2.488 4.465 -1.285; O 2.277 -2.854 -2.477; H 1.921 -3.227 -3.324; H 3.064 -3.374 -2.256; O -0.474 -3.977 1.541; H -0.121 -3.635 0.683; H 0.291 -4.011 2.135; O -0.632 4.136 2.164; H -1.139 4.868 1.782; H 0.250 4.174 1.717; O -1.691 0.354 -5.906; H -1.056 0.758 -6.516; H -1.759 0.985 -5.150; O 1.034 2.151 -3.612; H 0.061 2.030 -3.759; H 1.312 2.890 -4.173; O 1.727 4.006 0.771; H 2.378 3.441 1.215; H 1.290 3.423 0.099; O -3.539 1.495 -0.315; H -3.021 0.785 -0.803; H -4.459 1.198 -0.259; O -1.660 1.701 -3.545; H -1.699 0.996 -2.838; H -1.961 2.508 -3.082; O -2.073 0.119 3.702; H -1.315 0.118 4.306; H -1.855 0.797 3.013"}], "run_times": ["a search by a learned potential (OrbMol-v2, with a cheap continuum), with single points by B3LYP-D4 in C-PCM water in PySCF, 4 runs (3 to 25 atoms): 18 to 259 s each on 8 vCPUs (AMD EPYC).", "relaxation of the likeliest forms by B3LYP-D4 in C-PCM water, in PySCF, 5 runs (13 to 22 atoms): 160 to 492 s each on 8 vCPUs (AMD EPYC, Intel Xeon).", "a search by a learned potential (OrbMol-v2, with a cheap continuum), with single points and forces by B3LYP-D4 in C-PCM water in PySCF, 3 runs (19 to 22 atoms): 236 to 365 s each on 8 vCPUs (AMD EPYC, Intel Xeon).", "relaxation of the likeliest forms by B3LYP-D4 in C-PCM water, in PySCF, 3 runs (3 to 13 atoms): 17 to 115 s each on 4 vCPUs (AMD EPYC).", "vibrations by B3LYP-D4 in C-PCM water, in PySCF, 7 runs (3 to 13 atoms): 5 to 397 s each on 4 vCPUs (AMD EPYC, Intel Xeon).", "def2-TZVPD single points in PySCF, in four functionals in SMD water, and in ωB97M-V also in C-PCM and a vacuum, 14 runs (3 to 22 atoms): 11 to 510 s each on 4 vCPUs (AMD EPYC, Intel Xeon).", "vibrations by B3LYP-D4 in C-PCM water, in PySCF, 3 runs (16 to 19 atoms): 172 to 251 s each on 16 vCPUs (AMD EPYC, Intel Xeon).", "a search for forms with more bound waters by a learned potential (OrbMol-v2, with a cheap continuum), with single points by B3LYP-D4 in C-PCM water in PySCF, 2 runs (22 atoms): 85 to 124 s each on 8 vCPUs (AMD EPYC).", "a search of outer waters by a learned potential (OrbMol-v2, with a cheap continuum), 12 runs (39 to 58 atoms): 442 to 1,205 s each on 32 vCPUs (AMD EPYC, Intel Xeon).", "relaxation with outer waters by B3LYP-D4 in C-PCM water, in PySCF, 12 runs (39 to 58 atoms): 289 to 1,515 s each on 16 vCPUs (AMD EPYC, Intel Xeon).", "def2-TZVPD single points in PySCF, in three functionals in SMD water, 7 runs (49 to 55 atoms): 645 to 1,094 s each on 16 vCPUs (AMD EPYC, Intel Xeon).", "def2-TZVPD single points in PySCF, in three functionals in SMD water, 2 runs (58 atoms): 743 to 745 s each on 32 vCPUs (AMD EPYC).", "vibrations with outer waters by B3LYP-D4 in C-PCM water, in PySCF, 9 runs (39 to 55 atoms): 663 to 3,389 s each on 32 vCPUs (AMD EPYC).", "def2-TZVPD single points in PySCF, in three functionals in SMD water, 3 runs (39 atoms): 1,070 to 1,214 s each on 8 vCPUs (AMD EPYC)."]}